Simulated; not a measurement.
{"formula": "Ba4AgAu3", "space_group": "Pmm2", "property": "plasma frequency and Fermi velocity", "method": {"name": "r²SCAN", "program": "The DFT code and BoltzTraP2 26.3.1", "known_error": "In our tests on 28 metals, its plasma frequencies missed the measured ones by 13% in the median and were mostly too high, most of all in the magnets Fe and FeSn, at 1.7 and 2.6 times the measured."}, "notes": ["BoltzTraP2 interpolated the bands from 920 irreducible k-points. The sums over the Fermi surface are at 300 K, without spin–orbit coupling. The plasma frequency is Drude's, unscreened. All electrons are taken to have one mean free path λ, which isn't calculated. Correlations that make electrons heavier are left out."], "values": {"plasma_frequency_eV": 3.74, "rms_fermi_velocity_1e5_m_per_s": 5.03, "resistivity_times_mean_free_path_1e-16_ohm_m2": 18.6, "lowest_plasma_frequency_eV": 2.84, "highest_plasma_frequency_eV": 4.51, "resistivity_times_mean_free_path_along_best_axis_1e-16_ohm_m2": 13.0, "resistivity_times_mean_free_path_along_worst_axis_1e-16_ohm_m2": 32.7}, "structure": {"cell": {"a": 4.525, "b": 4.935, "c": 12.284}, "sites": [["Ba", "1a", 0, 0, 0], ["Ba", "1b", 0, 0.5, 0.2649], ["Ba", "1c", 0.5, 0, 0.4893], ["Ba", "1d", 0.5, 0.5, 0.7681], ["Ag", "1a", 0, 0, 0.6994], ["Au", "1b", 0, 0.5, 0.5565], ["Au", "1c", 0.5, 0, 0.2101], ["Au", "1d", 0.5, 0.5, 0.0514]], "relaxed_in": "r²SCAN", "starting_structure": "a calculated one from the Alexandria database"}, "ground_state": {"method": "r²SCAN", "program": "dft", "energy_above_hull_meV_per_atom": 3, "magnetic_order": "none"}, "notes_on_the_results": {"notes": ["The plasma frequency is 4.51 eV along b, 3.70 along a and 2.84 along c, with a root mean square of 3.74. On their own k-mesh, these sums have 0.73 states per eV and atom at the Fermi level.", "The resistivity times λ is 13.0 × 10⁻¹⁶ Ω m² along b, 18.5 along a and 32.7 along c, with a harmonic mean of 18.6."]}, "run_times": {"this_property": ["r²SCAN single point with band energies (8 atoms, 168 k-points, bands at 64 k-points): 56 s on 4 vCPUs (Intel Xeon).", "r²SCAN single point with band energies, 6 runs (8 atoms, 168 k-points): from 14 s (bands at 150 k-points) to 43 s (bands at 920 k-points) on 16 vCPUs (AMD EPYC), summing to 2.6 min.", "BoltzTraP2, band interpolation and Boltzmann transport, 4 runs (8 atoms, 6 bands): from 3 s (64 irreducible k-points) to 7 s (920 irreducible k-points) on 4 vCPUs, summing to 19 s.", "Together these used 47 vCPU-minutes."]}}